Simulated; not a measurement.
{"formula": "LaScCu2Si2", "space_group": "P-3m1", "property": "Bader charges", "method": {"name": "r²SCAN, with Bader's analysis of the density", "program": "our DFT code", "known_error": "In our tests on over 100 crystals, our DFT code's and VASP's mean charges of an element differed by 0.01 e in the median, and by about 0.3 e at most, in perchlorates, where our DFT code's match a calculation with all the electrons."}, "notes": ["A Bader charge is not an oxidation state: in a salt it's usually smaller, and in an alloy it also counts how the atoms share the space.", "Our own script averages the atoms' charges, and gives any maximum of the density on a bond between two like atoms of a non-metal or metalloid to those atoms.", "Electrons between the atoms, as in an electride, count as an atom's unless the density has a maximum there."], "structure": {"cell": {"a": 4.153, "c": 7.378}, "sites": [["La", "1a", 0, 0, 0], ["Sc", "1b", 0, 0, 0.5], ["Cu", "2d", "1/3", "2/3", 0.3136], ["Si", "2d", "1/3", "2/3", 0.7158]], "relaxed_in": "r²SCAN", "starting_structure": "a calculated one from the Alexandria database"}, "values": {"mean_charges_e": {"La": 1.48, "Sc": 1.58, "Cu": -0.55, "Si": -0.98}, "mean_basin_volumes_Å3": {"La": 22.9, "Sc": 10.5, "Cu": 16.3, "Si": 22.1}}, "ground_state": {"method": "r²SCAN", "program": "our DFT code", "energy_above_hull_meV_per_atom": 0, "magnetic_order": "none"}, "run_times": {"this_property": ["Our DFT code, r²SCAN single point with Bader charges (6 atoms, 972 k-points): 22 s on 4 vCPUs (AMD EPYC)."]}}